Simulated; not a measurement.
{"formula": "Si3N4", "space_group": "Fd-3m", "property": "Seebeck coefficient against doping and temperature", "of": {"carriers": "electrons"}, "method": {"name": "Boltzmann equation at a constant relaxation time, on r²SCAN's bands with spin–orbit coupling", "program": "The DFT code and BoltzTraP2 26.3.1"}, "notes": ["BoltzTraP2 interpolated the bands from 230 k-points that symmetry leaves distinct, and misses further points near the edges by about 2 meV.", "Each mass is that of one parabolic band with as many electrons and the same conductivity or Seebeck coefficient.", "While one sign of carrier conducts, the coefficient depends on how the relaxation time changes with energy, and not on its length. The second set of values has scattering in proportion to the density of states, which in doped crystals missed measurements by more, nearly always falling short, and sometimes had the wrong sign.", "The highest power factor is sought among the dopings of 10¹⁷ to 10²¹ per cm³ that give the coefficient the carriers' own sign, and leave the Fermi level within 0.5 eV of the gap.", "Doping only moves the Fermi level in the static crystal's bands, which is crude at 10²¹ per cm³. Phonon drag and polarons are left out, and whether the crystal can be so doped or so heated isn't calculated.", "The remaining notes are on the crystal's structure and ground state.", "The gap in r²SCAN is typically 20 to 30% too narrow, by our tests."], "caution": "Some of these results are doubtful; see the notes after them.", "structure": {"origin_choice": 2, "cell": {"a": 7.73}, "sites": [["Si", "8a", 0.125, 0.125, 0.125], ["Si", "16d", 0.5, 0.5, 0.5], ["N", "32e", 0.2574, 0.2574, 0.2574]], "relaxed_in": "r²SCAN", "starting_structure": "a calculated one from the Open Quantum Materials Database"}, "values": {"net_doping_per_cm3": [1e+18, 1e+19, 1e+20, 1e+21], "seebeck_coefficient_microvolt_per_K": {"300 K": [-469, -275, -107, -26], "600 K": [-560, -363, -177, -52], "900 K": [-613, -416, -224, -76]}, "seebeck_coefficient_with_scattering_by_density_of_states_microvolt_per_K": {"300 K": [-409, -222, -76, -14], "600 K": [-509, -313, -135, -30], "900 K": [-563, -366, -178, -46]}, "conductivity_over_relaxation_time_1e18_per_ohm_m_s": {"300 K": [0.069, 0.69, 6.8, 62], "600 K": [0.068, 0.68, 6.7, 62], "900 K": [0.067, 0.67, 6.6, 61]}, "fermi_level_above_the_conduction_band_bottom_eV": {"300 K": [-0.07, -0.01, 0.09, 0.42], "600 K": [-0.2, -0.08, 0.07, 0.41], "900 K": [-0.35, -0.17, 0.03, 0.4]}, "conductivity_mass_in_electron_masses": {"300 K": [0.41, 0.41, 0.41, 0.45], "600 K": [0.41, 0.41, 0.42, 0.46], "900 K": [0.42, 0.42, 0.43, 0.46]}, "seebeck_mass_in_electron_masses": {"300 K": [0.83, 0.83, 0.84, 0.87], "600 K": [0.84, 0.84, 0.84, 0.88], "900 K": [0.84, 0.84, 0.85, 0.88]}, "highest_power_factor_over_relaxation_time_1e10_W_per_m_K2_s": {"300 K": 7.9, "600 K": 22, "900 K": 40}, "doping_at_that_power_factor_per_cm3": {"300 K": 7e+19, "600 K": 2e+20, "900 K": 4e+20}, "seebeck_coefficient_at_that_power_factor_microvolt_per_K": {"300 K": -133, "600 K": -134, "900 K": -132}, "gap_of_these_bands_eV": 4.02}, "ground_state": {"method": "r²SCAN", "program": "dft", "energy_above_hull_meV_per_atom": 161, "magnetic_order": "none"}, "notes_on_the_results": {"notes": ["The bands have a gap of 4.02 eV, against a gap of 4.03 eV without spin–orbit coupling.", "Within 0.3 eV of their bottom, the conduction bands have minima at Γ (one valley, shared by 3 bands).", "The remaining notes are on the crystal's structure and ground state.", "The crystal lies 161 meV per atom above another structure of this formula, a measured one (COD 2102550) in space group P6_3/m."], "on_the_method": {"known_error": "In our only tests with gaps over 1 eV in r²SCAN, on three oxides and TiCoSb, whose gaps reach 2.2 eV, it fell short of all 14 measured coefficients, typically by a third."}}, "run_times": {"this_property": ["r²SCAN+SOC single point with band energies, 3 runs (14 atoms, 5×5×5 k-mesh): from 7 s (bands at 20 k-points) to 15 s (bands at 150 k-points) on 16 vCPUs (AMD EPYC), summing to 35 s.", "BoltzTraP2, band interpolation and Boltzmann transport (14 atoms, 11 bands, 230 irreducible k-points): 7 s on 4 vCPUs (AMD EPYC).", "BoltzTraP2, band interpolation and search for valleys (14 atoms, 11 bands, 230 irreducible k-points): 4 s on 4 vCPUs (AMD EPYC).", "Together these used 10 vCPU-minutes."]}}